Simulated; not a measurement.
{"material": "amorphous Ta₃₁Ti₃₁Si₁₇Te₂₁ oxide", "nominal_atomic_percent": {"O": 68.3, "Si": 5.39, "Ta": 9.83, "Te": 6.66, "Ti": 9.83}, "how_its_cells_were_made": "The learned potential PET-MAD-S 1.6 cooled 6 melts of about 102 atoms (starting temperature 3500 to 4300 K) at 77 to 94 K/ps, with its pressure corrected to DFT's, to 45% of their starting temperature, and then to 300 K in a few ps. VASP, in r²SCAN+rVV10 without spin, then relaxed each glass's atoms and volume at 0 K. Springs kept the hot anions from pairing. So fast a quench leaves more disorder than a real glass has, and the composition may really crystallise or unmix.", "cell": "Number 6 of 6. One cell's values scatter about the glass's.", "atoms_in_the_cell": {"O": 69, "Si": 6, "Ta": 10, "Te": 6, "Ti": 10}, "structure": {"method": "A learned potential's quench, last relaxed in r²SCAN+rVV10 by our DFT code.", "cubic_cell_side_angstrom": 11.157, "positions_angstrom": {"O": [[7.32, 8.38, 2.61], [2.48, 8.36, 2.48], [7.76, 8.32, 8.83], [7.04, 4.35, 6.32], [9.12, 6.29, 2.31], [6.22, 6.12, 4.3], [5.06, 2.42, 6.95], [8.64, 11.0, 8.7], [9.95, 9.45, 4.28], [7.0, 2.09, 9.26], [5.76, 6.68, 6.92], [11.07, 1.04, 4.76], [1.6, 2.89, 6.97], [6.09, 4.3, 10.57], [6.31, 5.33, 1.74], [0.65, 5.76, 2.1], [9.75, 2.85, 9.47], [1.05, 4.53, 9.0], [7.64, 3.72, 3.77], [9.11, 5.83, 5.63], [0.14, 1.05, 7.55], [4.93, 3.69, 4.69], [4.83, 9.38, 1.83], [2.89, 1.73, 5.32], [0.22, 0.94, 1.87], [9.06, 1.31, 2.75], [5.99, 10.49, 9.53], [3.19, 6.59, 7.91], [8.69, 10.7, 6.04], [10.11, 0.98, 11.02], [4.49, 6.86, 0.77], [2.68, 0.69, 0.86], [1.17, 10.27, 3.28], [2.61, 4.09, 0.2], [1.75, 10.37, 5.84], [4.63, 8.74, 8.03], [9.33, 8.91, 10.68], [8.47, 1.97, 7.05], [8.99, 6.06, 8.16], [4.68, 1.8, 10.04], [6.5, 0.29, 7.15], [9.27, 10.18, 2.01], [10.13, 3.93, 7.24], [10.89, 7.82, 9.1], [7.34, 9.89, 0.55], [0.29, 6.21, 6.96], [7.48, 1.47, 0.67], [7.65, 6.97, 11.12], [5.34, 6.59, 9.47], [10.16, 8.62, 6.77], [7.87, 8.2, 5.59], [3.25, 5.26, 2.75], [10.27, 6.34, 11.03], [1.84, 7.58, 11.1], [3.04, 4.97, 5.56], [0.83, 10.09, 10.72], [1.21, 1.89, 9.91], [3.76, 7.47, 4.52], [3.9, 0.03, 8.31], [8.57, 3.77, 1.09], [1.26, 7.87, 5.26], [4.94, 2.32, 1.54], [0.11, 3.35, 1.29], [6.47, 11.0, 3.2], [2.39, 2.71, 2.77], [3.96, 10.12, 4.25], [3.63, 3.92, 8.24], [10.64, 8.12, 1.53], [3.74, 9.44, 10.45]], "Si": [[4.73, 7.14, 8.1], [4.51, 9.92, 9.13], [9.16, 9.21, 5.64], [8.09, 0.37, 7.28], [9.99, 5.52, 6.97], [10.51, 6.47, 1.49]], "Ta": [[3.39, 3.24, 6.34], [0.33, 2.7, 8.49], [2.36, 9.11, 4.27], [4.18, 5.7, 4.25], [6.0, 2.51, 11.04], [3.41, 8.33, 0.83], [7.25, 6.38, 5.81], [10.63, 11.03, 3.34], [1.79, 4.24, 1.76], [9.76, 2.21, 1.19]], "Te": [[8.28, 3.34, 8.39], [0.77, 8.04, 7.11], [5.66, 9.28, 3.52], [6.62, 2.93, 5.15], [2.77, 5.17, 9.34], [3.56, 1.28, 2.38]], "Ti": [[7.87, 4.87, 2.34], [0.88, 0.63, 0.09], [7.79, 9.83, 9.79], [8.58, 8.48, 1.38], [1.25, 0.93, 6.03], [7.7, 0.04, 1.82], [9.06, 7.22, 9.64], [5.33, 1.17, 8.3], [0.21, 8.38, 10.81], [6.04, 6.1, 11.15]]}}, "density": {"method": "The volume that VASP's r²SCAN+rVV10 gave after the learned potential's quench.", "known_error": "It was 4% from the measured density (root mean square) in 45 oxide glasses and dense films.", "g_per_cm3": 5.17}, "thermal_conductivity": {"method": "Calculated by the harmonic theory of Allen and Feldman, in r²SCAN+rVV10 without spin, by our plane-wave PAW DFT code. That relaxed the cell's atoms again at its volume, to 0.003 eV/Å, and found its force constants by perturbation theory, at 500 eV and Γ. They were interpolated to 4×4×4 wavevectors, with the long-ranged forces of the Born charges. A mode's diffusivity sums its couplings to the others by the heat flux, and we gave that sum's delta function a Gaussian's standard deviation of 1.2 meV, which is four spacings of the lower half of the modes. The modes have Bose–Einstein statistics, and the structure is frozen at every temperature. Anharmonicity, the long free paths of sound waves, any electrons' heat and a film's interfaces are left out.", "known_error": "It usually reads low, and it failed its check on films. For about 55 bulk oxide glasses at room temperature, it gave a median 0.8 of the measured value, and 0.65 to 1.1 for eight in ten. About a quarter of those were measured as diffusivities, which we multiplied by our own heat capacities. For 19 oxide and nitride films the median was 0.8 too, but that range was 0.5 to 1.6, and it predicted the changes between one laboratory's films no better than assuming none. In–Zn and In–Ga–Zn oxides read 0.45 to 0.75, and no oxide of Hf or Zr could be checked. Other temperatures are nearly unchecked, and the cold values can be much lower still, as Si₃N₄'s was at 100 K.", "cautions": ["Some of these results are doubtful; see the notes after them."], "at_300_k_w_per_m_k": 0.676, "along_x_y_and_z_at_300_k_w_per_m_k": [0.666, 0.772, 0.589], "by_temperature_w_per_m_k": {"100 K": 0.354, "150 K": 0.477, "200 K": 0.564, "250 K": 0.628, "300 K": 0.676, "400 K": 0.739, "500 K": 0.776, "600 K": 0.8}, "notes_on_the_results": {"cautions": ["In this cell, some interpolated modes away from Γ are imaginary, and are left out."]}}, "dielectric_response": {"method": "Perturbation theory in r²SCAN+rVV10 by our DFT code, on a shifted 2×2×2 mesh, with the ions' part from the harmonic modes at Γ. One soft mode can dominate that part in a cell.", "known_error": "These weren't themselves checked against measurements. In 356 oxide cells both constants were a median 2% above those of a method in VASP, whose static constant erred by about 25% against measured oxides. That one was 1.6 to 1.8 times too high for five of nine films with much La or Zr, and only 0.4 to 0.6 of the four highest measured constants, those of Nb₂O₅, SrTa₂O₆, LaLuO₃ and a bismuth borate.", "electronic_dielectric_constant": 4.08, "static_dielectric_constant": 15.9, "mean_born_charges_e": {"O": -2.26, "Si": 3.79, "Ta": 5.96, "Te": 4.47, "Ti": 4.67}}, "run_times": ["r²SCAN+rVV10 relaxation, perturbation theory with a field and Allen–Feldman sums in our DFT code (101 atoms): 699 s on 16 vCPUs (AMD EPYC)."]}